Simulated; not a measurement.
{"formula": "Y2Zn7Ga", "space_group": "P-4m2", "property": "electric field gradients and quadrupole couplings", "method": {"name": "r²SCAN", "program": "dft", "known_error": "In our tests on 74 crystals, 83 quadrupole couplings of various elements lay typically 10% from the measured ones, and within 25% four times in five, though small ones can be far off."}, "notes": ["The gradients are for atoms at rest. Vzz is the tensor's principal value of largest size. A coupling is the size of eQVzz/h, for the isotope's tabulated quadrupole moment Q (Stone, IAEA, INDC(NDS)-0833, 2021). A site's number counts its element's sites in the structure's order."], "caution": "Some of these results are doubtful; see the notes after them.", "structure": {"cell": {"a": 4.122, "c": 10.423}, "sites": [["Y", "2g", 0, 0.5, 0.2486], ["Zn", "1a", 0, 0, 0], ["Zn", "1b", 0.5, 0.5, 0], ["Zn", "1c", 0.5, 0.5, 0.5], ["Zn", "2g", 0, 0.5, 0.6375], ["Zn", "2g", 0, 0.5, 0.8664], ["Ga", "1d", 0, 0, 0.5]], "relaxed_in": "r²SCAN", "starting_structure": "a calculated one from the Alexandria database"}, "values": {"sites": {"Y": {"Vzz_1e21_V_per_m2": 3.77, "asymmetry": 0.38}, "Zn1": {"Vzz_1e21_V_per_m2": -2.15, "asymmetry": 0.0, "isotope": "67Zn", "quadrupole_coupling_size_MHz": 6.33, "highest_NQR_line_MHz": 1.9}, "Zn2": {"Vzz_1e21_V_per_m2": -1.85, "asymmetry": 0.0, "isotope": "67Zn", "quadrupole_coupling_size_MHz": 5.47, "highest_NQR_line_MHz": 1.64}, "Zn3": {"Vzz_1e21_V_per_m2": -3.04, "asymmetry": 0.0, "isotope": "67Zn", "quadrupole_coupling_size_MHz": 8.98, "highest_NQR_line_MHz": 2.69}, "Zn4": {"Vzz_1e21_V_per_m2": -0.41, "asymmetry": 0.93, "isotope": "67Zn", "quadrupole_coupling_size_MHz": 1.2, "highest_NQR_line_MHz": 0.321}, "Zn5": {"Vzz_1e21_V_per_m2": 0.59, "asymmetry": 0.45, "isotope": "67Zn", "quadrupole_coupling_size_MHz": 1.74, "highest_NQR_line_MHz": 0.502}, "Ga": {"Vzz_1e21_V_per_m2": -3.56, "asymmetry": 0.0, "Vzz_axis": "along c", "isotope": "69Ga", "quadrupole_coupling_size_MHz": 14.7, "highest_NQR_line_MHz": 7.36}}}, "ground_state": {"method": "r²SCAN", "program": "dft", "energy_above_hull_meV_per_atom": 30, "magnetic_order": "none"}, "notes_on_the_results": {"notes": ["By Löwdin's projections, Ga's p orbital along the axis of Vzz holds 1.14 electrons, and the two across it 1.12 each on average. These counts move charge from anions to cations, so they compare only between sites with like neighbours, and to about 0.03 electron. In our tests an imbalance of under 0.2 electron followed the gradient poorly.", "At Y, Zn1, Zn2, Zn3, Zn4 and Zn5, a coarser mesh of k-points may change the gradient by up to a quarter, or by 0.04 × 10²¹ V/m² where it is small.", "Where the asymmetry is near 1, Vzz's sign and axis say little."]}, "run_times": {"this_property": ["r²SCAN single point with electric field gradients (10 atoms, 2,250 k-points): 33 s on 16 vCPUs (AMD EPYC).", "r²SCAN single point with electric field gradients (10 atoms, 1,014 k-points): 48 s on 4 vCPUs (AMD EPYC).", "r²SCAN single point (10 atoms, 486 k-points): 43 s on 4 vCPUs (AMD EPYC).", "Together these used 15 vCPU-minutes."]}}